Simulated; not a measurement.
{"formula": "BiTaO4", "space_group": "I4_1/a", "property": "Seebeck coefficient against doping and temperature", "of": {"carriers": "electrons"}, "method": {"name": "Boltzmann equation at a constant relaxation time, on HSE06's bands with spin–orbit coupling, as our own script fitted them to its levels and r²SCAN's", "program": "The DFT code and BoltzTraP2 26.3.1", "known_error": "In our only tests with gaps over 1 eV in r²SCAN, on three oxides and TiCoSb, whose gaps reach 2.2 eV, it fell short of all 14 measured coefficients, typically by a third."}, "notes": ["BoltzTraP2 interpolated the bands from 265 k-points that symmetry leaves distinct, and misses further points near the edges by about 1 meV.", "Each mass is that of one parabolic band with as many electrons and the same conductivity or Seebeck coefficient.", "The values without an axis are for grains of all orientations side by side.", "While one sign of carrier conducts, the coefficient depends on how the relaxation time changes with energy, and not on its length. The second set of values has scattering in proportion to the density of states, which in doped crystals missed measurements by more, nearly always falling short, and sometimes had the wrong sign.", "Doping only moves the Fermi level in the static crystal's bands, which is crude at 10²¹ per cm³. Phonon drag and polarons are left out, and whether the crystal can be so doped or so heated isn't calculated.", "The remaining notes are on the crystal's structure and ground state.", "With spin–orbit coupling a gap in r²SCAN is usually too narrow, so it needn't be nearer the real one than the gap without."], "caution": "Some of these results are doubtful; see the notes after them.", "values": {"net_doping_per_cm3": [1e+18, 1e+19, 1e+20, 1e+21], "seebeck_coefficient_microvolt_per_K": {"300 K": [-742, -544, -347, -159], "600 K": [-810, -611, -413, -217], "900 K": [-842, -643, -445, -246]}, "seebeck_coefficient_with_scattering_by_density_of_states_microvolt_per_K": {"300 K": [-687, -489, -294, -127], "600 K": [-792, -594, -397, -209], "900 K": [-843, -645, -447, -253]}, "seebeck_coefficient_by_axis_microvolt_per_K": {"a": {"300 K": [-740, -542, -345, -158], "600 K": [-812, -613, -415, -220], "900 K": [-848, -649, -451, -253]}, "c": {"300 K": [-747, -549, -352, -163], "600 K": [-805, -607, -408, -210], "900 K": [-826, -628, -430, -229]}}, "conductivity_over_relaxation_time_1e18_per_ohm_m_s": {"300 K": [0.0089, 0.089, 0.88, 8.1], "600 K": [0.0071, 0.071, 0.71, 6.8], "900 K": [0.0062, 0.062, 0.62, 6.0]}, "conductivity_over_relaxation_time_by_axis_1e18_per_ohm_m_s": {"a": {"300 K": [0.0093, 0.093, 0.92, 8.4], "600 K": [0.0074, 0.074, 0.74, 7.1], "900 K": [0.0066, 0.066, 0.66, 6.4]}, "c": {"300 K": [0.008, 0.08, 0.79, 7.5], "600 K": [0.0065, 0.065, 0.65, 6.1], "900 K": [0.0054, 0.054, 0.54, 5.1]}}, "fermi_level_above_the_conduction_band_bottom_eV": {"300 K": [-0.16, -0.1, -0.04, 0.03], "600 K": [-0.38, -0.26, -0.14, -0.01], "900 K": [-0.61, -0.43, -0.25, -0.06]}, "conductivity_mass_in_electron_masses": {"300 K": [3.2, 3.2, 3.2, 3.5], "600 K": [4.0, 4.0, 4.0, 4.2], "900 K": [4.5, 4.5, 4.5, 4.7]}, "seebeck_mass_in_electron_masses": {"300 K": [6.9, 6.9, 6.9, 6.7], "600 K": [5.8, 5.8, 5.8, 5.5], "900 K": [4.9, 4.9, 4.9, 4.7]}, "highest_power_factor_over_relaxation_time_1e10_W_per_m_K2_s": {"300 K": 21, "600 K": 32, "900 K": 36}, "doping_at_that_power_factor_per_cm3": {"300 K": 9e+20, "600 K": 1e+21, "900 K": 1e+21}, "seebeck_coefficient_at_that_power_factor_microvolt_per_K": {"300 K": -168, "600 K": -217, "900 K": -246}, "gap_of_these_bands_eV": 3.93}, "structure": {"origin_choice": 2, "cell": {"a": 5.324, "c": 11.322}, "sites": [["Bi", "4a", 0, 0.25, 0.125], ["Ta", "4b", 0, 0.25, 0.625], ["O", "16f", 0.1718, 0.0073, 0.7137]], "relaxed_in": "r²SCAN", "starting_structure": "a calculated one from the Alexandria database"}, "ground_state": {"method": "r²SCAN", "program": "dft", "energy_above_hull_meV_per_atom": 66, "magnetic_order": "none"}, "notes_on_the_results": {"notes": ["The bands are r²SCAN's, corrected by a fit to HSE06's own levels at 38 k-points. Near the edges the fit misses a point that is left out of it by about 2 meV, on average.", "The bands have a gap of 3.93 eV, against a gap of 3.24 eV in r²SCAN with spin–orbit coupling.", "Within 0.3 eV of their bottom, the conduction bands have minima at a point near k = (0.13, 0.38, 0.01) (4 valleys) and at the zone-boundary point k = (0.5, 0, 0.5) (2 valleys, 0.19 eV higher). Here k is in the reciprocal axes of the conventional cell. Valleys with a barrier of under 15 meV between them count as one.", "The highest power factor is sought among the dopings of 10¹⁷ to 10²¹ per cm³ that give the coefficient the carriers' own sign, and leave the Fermi level within 0.5 eV of the gap. At 600 and 900 K it is still rising at one of those limits.", "The remaining notes are on the crystal's structure and ground state.", "The crystal lies 66 meV per atom above another structure of this formula, a measured one (COD 1532721) in space group Pnna.", "Without spin–orbit coupling, a wide gap in r²SCAN of an oxide of Bi is typically within about 10% of the measured edge of absorption."]}, "run_times": {"this_property": ["r²SCAN+SOC single point with band energies, 7 runs (12 atoms, 75 k-points): from 9 s (bands at 8 k-points) to 37 s (bands at 99 k-points) on 16 vCPUs (Intel Xeon), summing to 2.3 min.", "Gaussian-process model of a hybrid's correction to the bands, 3 runs: 1 to 2 s each on 4 vCPUs (AMD EPYC), summing to 5 s.", "HSE06+SOC single point with band energies, 2 runs (12 atoms, 32 k-points, light settings): 2.3 min (bands at 18 k-points) and 2.4 min (bands at 12 k-points) on 16 vCPUs (Intel Xeon).", "BoltzTraP2, band interpolation and Boltzmann transport (12 atoms, 4 bands, 265 irreducible k-points): 7 s on 4 vCPUs (AMD EPYC).", "BoltzTraP2, band interpolation and search for valleys (12 atoms, 4 bands, 265 irreducible k-points): 4 s on 4 vCPUs (AMD EPYC).", "Together these used 1.9 vCPU-hours."]}}